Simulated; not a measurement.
{"formula": "(H3O)Fe(H5O2)F5·2H2O", "space_group": "Pc", "property": "refractive index and optical absorption", "method": {"name": "r²SCAN+U+rVV10 by independent particles, moved to HSE06's gap, without excitons, local fields, phonons or spin–orbit coupling", "program": "dft", "known_error": "We have no test on magnets, and in our tests on 54 other crystals with direct gaps over 1.2 eV, it missed the refractive index measured below the gap by 3% on average."}, "notes": ["In a magnet one shift for all transitions is crude, and those within an ion's own shell, which colour many such crystals, are missing. Local fields would lower the index and the absorption most for light polarised perpendicular to its chains.", "The onsets share the error of HSE06's gap. In our tests on 44 magnetic insulators of 3d metals, HSE06 missed the measured gap, mostly an edge of absorption, by 0.7 eV on average, and was usually too wide.", "The remaining notes are on the crystal's structure and ground state.", "In our tests on oxides, the gap in r²SCAN with a U missed measured ones by 0.5 eV on average, and was about as often too wide as too narrow.", "r²SCAN+U+rVV10 can choose the wrong magnetic order, or give one to a crystal that really has none."], "structure": {"cell": {"a": 7.83, "b": 3.887, "c": 13.492, "beta": 108.09}, "sites": [["Fe", "2a", -0.001, 0.0083, -0.0007], ["O", "2a", 0.1473, 0.3892, 0.7829], ["O", "2a", 0.4646, 0.3211, 0.1681], ["O", "2a", 0.4979, 0.3604, 0.5058], ["O", "2a", 0.5261, 0.3165, 0.8249], ["O", "2a", 0.8448, 0.3999, 0.2152], ["H", "2a", 0.1684, 0.2315, 0.7302], ["H", "2a", 0.1676, 0.2521, 0.8478], ["H", "2a", 0.3439, 0.2098, 0.153], ["H", "2a", 0.3937, 0.2063, 0.481], ["H", "2a", 0.4758, 0.4514, 0.1051], ["H", "2a", 0.4925, 0.4792, 0.2371], ["H", "2a", 0.5166, 0.4318, 0.8877], ["H", "2a", 0.6056, 0.2143, 0.5255], ["H", "2a", 0.6459, 0.2107, 0.8427], ["H", "2a", 0.8284, 0.2588, 0.1517], ["H", "2a", 0.8293, 0.2405, 0.269], ["H", "2a", 0.9983, 0.4899, 0.7496], ["F", "2a", 0.0021, 0.4889, 0.5014], ["F", "2a", 0.1698, 0.0164, 0.1387], ["F", "2a", 0.2029, 0.0231, 0.9473], ["F", "2a", 0.799, 0.0167, 0.0534], ["F", "2a", 0.8362, 0.0145, 0.8605]], "relaxed_in": "r²SCAN+U+rVV10 (U = 2.5 eV on Fe)", "starting_structure": "a guess, made by putting other elements into another crystal's structure, and relaxing or resizing it with learned potentials"}, "values": {"refractive_index_at_long_wavelengths": 1.45, "electronic_permittivity": 2.1, "refractive_index_at_589_nm": 1.46, "refractive_index_at_589_nm_by_polarisation": {"along b": 1.45, "perpendicular to the bc plane": 1.46, "along c": 1.47}, "birefringence_at_long_wavelengths": 0.019, "birefringence_at_589_nm": 0.018, "abbe_number": 61, "onset_of_direct_absorption_at_1_per_μm_eV": 5.71, "onset_above_band_gap_eV": 0.51, "onset_of_direct_absorption_at_10_per_μm_eV": 6.41, "direct_absorption_at_589_nm_per_μm": 0, "efficiency_of_an_ideal_solar_cell_0.5_μm_thick_by_direct_absorption_percent": 0.0}, "ground_state": {"method": "r²SCAN+U+rVV10", "program": "dft", "energy_above_hull_meV_per_atom": 0, "magnetic_order": "antiferromagnetic"}, "notes_on_the_results": {"notes": ["Every transition is moved up by 1.34 eV, which makes the least direct gap 5.21 eV, as in HSE06. That is also its band gap, to within 0.02 eV.", "The transition across r²SCAN+U+rVV10's least direct gap is forbidden or nearly so: its Kane energy 2|p|²/m is under 0.01 eV. No transition at that point up to 3.0 eV higher has a mean Kane energy of 1 eV.", "Direct absorption that is under 1 per μm, but can still matter in a thick piece, begins at the least direct gap of 5.21 eV.", "Some polarisation reaches 1 per μm at 5.49 eV, and at 6.12 eV all of them do, a spread of 0.62 eV. The first polarisation lies at 50° from c and the last along b, 90° apart. In between, the strongest absorption falls back to 0.82 per μm, at 5.66 eV.", "Up to 12 eV, the mean ε₂, smoothed by 0.1 eV, has peaks of 1.5 at 6.7 eV, 0.57 at 8.1 eV, 0.75 at 9.2 eV and 0.85 at 10.4 eV."]}, "run_times": {"this_property": ["HSE06 single point with band energies (92 atoms, 15 k-points, bands at 6 k-points, spin-polarised): 3.8 min on 32 vCPUs (Intel Xeon).", "r²SCAN+U+rVV10 single point with independent-particle optics (92 atoms, 64 k-points, 409 bands, k·p interpolation between the k-points, spin-polarised): 2.7 min on 16 vCPUs (AMD EPYC).", "r²SCAN+U+rVV10 single point with independent-particle optics (92 atoms, 64 k-points, 1 k-point for the optics, 152 empty bands, spin-polarised): 4.5 min on 16 vCPUs (Intel Xeon).", "Together these used 4.0 vCPU-hours."]}}